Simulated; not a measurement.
{"formula": "Au2Al", "space_group": "Pnma", "property": "Seebeck coefficient against doping and temperature", "of": {"carriers": "electrons"}, "method": {"name": "Boltzmann equation at a constant relaxation time, on r²SCAN's bands with spin–orbit coupling", "program": "The DFT code and BoltzTraP2 26.3.1", "known_error": "In our tests on six undoped semimetals at 300 K, it had the wrong sign in four, and missed the measured coefficients by 9 to 177 μV/K. In later tests with the DFT code on ScAs and WSi₂, whose bands overlap by over 1 eV, it had the right signs, and missed their small coefficients by up to 7 μV/K. Our only test on a doped crystal whose bands overlap by over 0.1 eV in r²SCAN was Cu₃SbSe₄, which is really a semiconductor, and there it missed measured coefficients by up to 340 μV/K."}, "notes": ["Each mass is that of one parabolic band with as many electrons and the same conductivity or Seebeck coefficient. Those are of the electrons alone, and count the undoped crystal's own among them.", "The values without an axis are for grains of all orientations side by side.", "While one sign of carrier conducts, the coefficient depends on how the relaxation time changes with energy, and not on its length. The second set of values has scattering in proportion to the density of states, which in doped crystals missed measurements by more, nearly always falling short, and sometimes had the wrong sign. Among undoped semimetals it had the measured sign in CoSi, NbP, NbAs, TaAs and ScAs, but on r²SCAN's bands not in Fe₂VAl.", "Doping only moves the Fermi level in the static crystal's bands, which is crude at 10²¹ per cm³. Phonon drag and polarons are left out, and whether the crystal can be so doped or so heated isn't calculated."], "caution": "Some of these results are doubtful; see the notes after them.", "values": {"seebeck_coefficient_microvolt_per_K": null}, "structure": {"cell": {"a": 6.801, "b": 3.245, "c": 8.959}, "sites": [["Au", "4c", 0.0851, 0.25, 0.1153], ["Au", "4c", 0.1491, 0.25, 0.4231], ["Al", "4c", 0.1333, 0.25, 0.7222]], "relaxed_in": "r²SCAN", "starting_structure": "a calculated one from the Materials Project"}, "ground_state": {"method": "r²SCAN", "program": "dft", "energy_above_hull_meV_per_atom": 5, "magnetic_order": "none"}, "notes_on_the_results": {"notes": ["The interpolation misses further points by about 22 meV, which is more than our check allows. So the figures are only a guide, and aren't counted as this crystal's values.", "The undoped crystal's own electrons and holes change the coefficient by 10 μV/K or more up to 10²¹ per cm³ at 300 K, up to 10²¹ at 600 K and up to 10²¹ at 900 K, and the second set's often at heavier doping and lower temperature too. Those values, of which some even have their sign reversed, hang on the overlap, and on giving electrons and holes the same relaxation time. r²SCAN can close a real gap.", "The bands have an overlap of 1.82 eV, against an overlap of 1.96 eV without spin–orbit coupling. A narrow gap or an overlap can change much with the method, and these results with it.", "Within 0.3 eV of their bottom, the conduction bands have minima at the zone-boundary point k = (0.5, 0.5, 0) (one valley, shared by 2 bands) and at the zone-boundary point k = (0, 0.5, 0.5) (one valley, shared by 2 bands). Here k is in the reciprocal axes of the conventional cell. Valleys with a barrier of under 15 meV between them count as one.", "BoltzTraP2 interpolated the bands from 781 k-points that symmetry leaves distinct, and misses further points in and around the overlap by about 22 meV.", "If the real crystal has a gap, even HSE06 may leave it too narrow or closed, since the structure was relaxed without one, which can move the bonds that set it.", "The undoped values hang on the overlap, and the coefficient above all on the assumption that electrons and holes have the same relaxation time. At 900 K the two sets disagree even in its sign, so the bands alone don't settle it.", "No doping that was calculated gives the coefficient the carriers' own sign, so they have no power factor."]}, "run_times": {"this_property": ["r²SCAN+SOC single point with band energies, 7 runs (12 atoms, 264 k-points): from 27 s (bands at 46 k-points) to 46 s (bands at 131 k-points) on 16 vCPUs (AMD EPYC), summing to 4.6 min.", "BoltzTraP2, band interpolation and Boltzmann transport (12 atoms, 14 bands, 781 irreducible k-points): 20 s on 4 vCPUs (Intel Xeon).", "BoltzTraP2, band interpolation and search for valleys (12 atoms, 14 bands, 781 irreducible k-points): 16 s on 4 vCPUs (Intel Xeon).", "Together these used 75 vCPU-minutes."]}}